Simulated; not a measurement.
{"title": "an adsorbed Mo atom taking Cl from the terrace, and leaving as MoCl, on Mo(110) with 1 Cl on the cell's terrace", "sort": "a metal adatom's uptake of a ligand, and its desorption", "process": "chemical etching, by neutral molecules or atoms in a vacuum, with no ions, light or solvent", "equation": "*Mo + *Cl → MoCl(g)", "notation": "A star marks an atom or group that is bound to the metal, and (g) one molecule in the gas. The adatom is written with every ligand that touches it, whether or not that also touches the terrace.", "surface": "Mo(110), with one Mo adatom as *Mo, and 1 further Cl on the terrace in each cell (0.9 per nm²). A learned potential relaxed 240 arrangements, and DFT 3 of the lowest that have just those ligands on the adatom, a further Cl near it and a whole terrace. The lowest that kept those ligands and the terrace in DFT is used, and another form may be lower.", "series": [{"series": "A metal's adatom takes a ligand from the terrace and desorbs (the element that it takes: Cl; the atoms of that element that it already has: 0; its other ligands, which are O atoms: 0; the atoms of that element on the cell's terrace: 1)", "what_changes": "the metal and its face", "here": "Mo on Mo(110)"}, {"series": "A metal's adatom takes a ligand from the terrace and desorbs (the metal and its face: Mo on Mo(110); the atoms of that element that it already has: 0; its other ligands, which are O atoms: 0; the atoms of that element on the cell's terrace: 1)", "what_changes": "the element that it takes", "here": "Cl"}, {"series": "A metal's adatom takes a ligand from the terrace and desorbs (the metal and its face: Mo on Mo(110); the element that it takes: Cl; its other ligands, which are O atoms: 0; the atoms of that element on the cell's terrace: 1)", "what_changes": "the atoms of that element that it already has", "here": 0}, {"series": "A metal's adatom takes a ligand from the terrace and desorbs (the metal and its face: Mo on Mo(110); the element that it takes: Cl; the atoms of that element that it already has: 0; the atoms of that element on the cell's terrace: 1)", "what_changes": "its other ligands, which are O atoms", "here": 0}], "method": {"slab": "The slab was cut from the bulk crystal, with 4 atomic layers. The lowest 2 are held at the bulk's places. For this record DFT relaxed all but the 32 held atoms of the slab's 66 (Mo₆₅Cl), in a periodic cell of 10.89 by 10.89 Å at 109° (1.12 nm²) that is 22.5 Å high.", "dft": "Plane-wave PAW DFT, with a cutoff of 510 eV (around which the plane waves fade out), a 3×3 mesh of k-points centred on Γ, Gaussian smearing of 0.2 eV and a dipole correction. Each gas is one molecule in a box, at the same cutoff. Structures were converged on r²SCAN+rVV10's own forces, to 0.03 eV/Å unless a doubt says otherwise, by our optimiser, in which a learned potential only chooses the next point. Each energy is then a single point with a search for lower electronic states, magnetic ones included. The values in rev-vdW-DF2 and RPBE are such single points on r²SCAN+rVV10's structures, and not those methods' own minima or saddles. RPBE has no dispersion term, so can put a state that dispersion binds, as it does a large adsorbed molecule, far too high.", "search": "Paths were searched with the potential PET-MAD (PET-MAD-S 1.6, learned from r²SCAN without spin), with D3(BJ) added. From 2 choices of reacting atoms it relaxed 95 poses with the bonds half made, tried to climb from 2 of them to saddles, and drove the bonds from 10 other starts, and found 11 paths, repeats included. The choices were of these sorts: with Cl pulled along the terrace; with Cl pulled off the terrace. 4 of the lowest paths were then tried in DFT. Each saddle has a negative curvature in DFT, and was followed down on both sides. A lower path, or another reaction altogether, may exist. Beside those counts, a second search from 22 new starts, with another learned potential, offered DFT two further paths. The path from those searches leaves out a move of over 1 Å on the terrace. So a learned potential tried 132 hops, turns and uptakes, in search of a whole route, with any minima that the terrace's symmetry or an exchange of like atoms relates taken as one. DFT sized 1 route, by a few steps of relaxation at new minima, and across the proposed modes of new saddles. The record gives the best that DFT then followed, with each saddle converged and followed down on both sides. Not every saddle's vibrations were calculated, and at those without, only a few directions were tested for a second negative curvature.", "zero_point_terms": "They are harmonic, from the vibrations of 9 atoms at and around the reacting bonds, with all the others held.", "warnings": "The optimiser's points go through the program's interface for dynamics, which can warn of a trajectory's energy whenever the search jumps to an unrelated structure. A real change of electronic state at a given structure shows against its single point, and is then listed as a doubt."}, "known_errors": ["This sort of step hasn't been checked against measurements. In a related check of 14 measured bonds of H, O, Cl and I atoms to metals, r²SCAN+rVV10 overbound by a mean 12% (28% in the four with a halogen), where RPBE erred by 5%.", "In 25 such steps whose site and path were searched again, from other seeds and harder, the barrier moved by a mean 0.09 eV (16%). It fell by 0.1 to 0.2 eV in four, and rose by 0.1 to 0.5 eV in six. ", "Energies are electronic ones, extrapolated to no smearing, with no zero-point, thermal or entropy terms and no spin–orbit coupling. They hold for this slab and coverage, and the slab's size wasn't varied for this case.", "The adatom stands for one that a step edge, an ion or earlier etching has supplied, and the cost of making it isn't included. Real metals often etch through a thicker reacted layer, or as dimers and trimers, which weren't calculated."], "doubts": ["The leaving molecule has an open shell, for which semilocal DFT without spin–orbit coupling is less sure. That bears only on the energies to the gas."], "reacting_bonds": {"mechanism_searched": "The adatom binds one more Cl, which may also stay bound to the terrace. The path ends at the adsorbed MoCl, if that has a minimum, and the desorption is then given only as an energy.", "bonds_to_form": ["Mo65–Cl66"], "bonds_free_to_break_or_stay": ["Mo50–Cl66", "Mo61–Cl66", "Mo62–Cl66"]}, "outcome": "4 saddles were found on the path. The step's largest rise is from the surface before the step to the products apart. At the path's end the new ligand is on 1 terrace atom.", "values": [{"quantity": "barrier", "definition": "The energy of saddle 4 less that of the surface before the step. It's the path's largest rise from a minimum to a later saddle.", "eV": {"r²SCAN+rVV10": 0.43, "rev-vdW-DF2": 0.42, "RPBE": 0.36}, "agreement": "The slab's 2 methods with dispersion span 0.01 eV, or 2% of r²SCAN+rVV10's value.", "zero_point_term_to_add_eV": {"r²SCAN+rVV10": -0.01}}, {"quantity": "reverse barrier", "definition": "The energy of saddle 4 less that of the path's end. It's the largest such rise on the way back from the path's end, from a minimum that has the new bond, and before any clearly lower one that lacks it.", "eV": {"r²SCAN+rVV10": 0.08, "rev-vdW-DF2": 0.09, "RPBE": 0.15}, "agreement": "The slab's 2 methods with dispersion span 0.01 eV.", "zero_point_term_to_add_eV": {"r²SCAN+rVV10": -0.01}}, {"quantity": "largest rise", "definition": "Each method's own largest rise from one state to a later one, between the reactants and the products, among the states that it calculated. In r²SCAN+rVV10 it's from the surface before the step to the products apart.", "eV": {"r²SCAN+rVV10": 5.54, "rev-vdW-DF2": 6.1, "RPBE": 4.73}, "agreement": "The slab's 2 methods with dispersion span 0.56 eV, or 10% of r²SCAN+rVV10's value.", "zero_point_term_to_add_eV": {"r²SCAN+rVV10": -0.05}}, {"quantity": "reaction energy", "definition": "The energy of the products apart less that of the surface before the step. It's negative where the step releases energy. The surface after was relaxed from an earlier path's end, and may not be in its lowest form.", "eV": {"r²SCAN+rVV10": 5.54, "rev-vdW-DF2": 6.1, "RPBE": 4.73}, "agreement": "The slab's 2 methods with dispersion agree on the sign, and span 0.56 eV, or 10% of r²SCAN+rVV10's value. RPBE, without dispersion, has the same sign as r²SCAN+rVV10.", "zero_point_term_to_add_eV": {"r²SCAN+rVV10": -0.05}}, {"quantity": "reaction energy before anything leaves", "definition": "The energy of the path's end less that of the surface before the step. The path's end may not be the adsorbed product's lowest form.", "eV": {"r²SCAN+rVV10": 0.35, "rev-vdW-DF2": 0.33, "RPBE": 0.21}, "agreement": "The slab's 2 methods with dispersion agree on the sign, and span 0.02 eV, or 6% of r²SCAN+rVV10's value. RPBE, without dispersion, has the same sign as r²SCAN+rVV10.", "zero_point_term_to_add_eV": {"r²SCAN+rVV10": 0.0}}, {"quantity": "desorption energy of what leaves", "definition": "The energy of the products apart less that of the path's end. It includes the surface's relaxation afterwards, and no barrier to it was searched for. The path's end may not be the adsorbed product's lowest form.", "eV": {"r²SCAN+rVV10": 5.2, "rev-vdW-DF2": 5.78, "RPBE": 4.53}, "agreement": "The slab's 2 methods with dispersion agree on the sign, and span 0.58 eV, or 11% of r²SCAN+rVV10's value. RPBE, without dispersion, has the same sign as r²SCAN+rVV10.", "zero_point_term_to_add_eV": {"r²SCAN+rVV10": -0.04}}], "rate_constants": {"about": "log₁₀ of rates in s⁻¹ over one saddle at one site, by harmonic transition-state theory. Each takes its method's energies, and r²SCAN+rVV10's quantum vibrations of the atoms that the zero-point terms cover, with those under 50 cm⁻¹ raised to that. The spread is that of the methods with dispersion. It isn't the whole error, since tunnelling, other paths, anharmonic motion and the other atoms' entropy are left out. None is given where a barrier is too low for the theory, or from a molecule that the method binds by under 3kT. They haven't been checked against measurements, and aren't rates of growth or etching.", "tables": [{"of": "From the surface before the step over saddle 4. The products lie above this saddle, so the whole step can be far slower.", "rates": [{"celsius": 25, "log10_per_second": {"r²SCAN+rVV10": 5.6, "rev-vdW-DF2": 5.7, "RPBE": 6.8}, "spread_in_decades": 0.1}, {"celsius": 250, "log10_per_second": {"r²SCAN+rVV10": 8.7, "rev-vdW-DF2": 8.8, "RPBE": 9.4}, "spread_in_decades": 0.1}, {"celsius": 600, "log10_per_second": {"r²SCAN+rVV10": 10.3, "rev-vdW-DF2": 10.4, "RPBE": 10.7}, "spread_in_decades": 0.1}]}, {"of": "Backwards from the path's end over saddle 4.", "rates": [{"celsius": 25, "log10_per_second": {"r²SCAN+rVV10": 11.2, "rev-vdW-DF2": 11.1, "RPBE": 10.1}, "spread_in_decades": 0.1}, {"celsius": 250, "log10_per_second": {"r²SCAN+rVV10": 11.8, "rev-vdW-DF2": 11.7, "RPBE": 11.2}, "spread_in_decades": 0.1}, {"celsius": 600, "log10_per_second": {"r²SCAN+rVV10": 12.2, "rev-vdW-DF2": 12.1, "RPBE": 11.8}, "spread_in_decades": 0.1}]}]}, "notes": ["A separate search found no form of the adsorbed product that lies more than 0.05 eV below the path's end in r²SCAN+rVV10."], "states": {"about": "All of these are r²SCAN+rVV10's, unless a key names another method. An atom's number is its place in the cell, and a bonded neighbour is any atom within about 1.3 times the sum of the covalent radii, which at a saddle can be a mere contact. Energies count from the surface before the step, with any arriving gas far away. An imaginary wavenumber is from DFT's curvature along a direction that the optimiser's model gave, so its size is a lower limit. Atoms' moments are Hirshfeld's. Where a molecule has no bound empty level, its LUMO is a state of its box. A d band's centre is taken from 10 eV below the Fermi level to 5 eV above. The dipole is the whole cell's, and is positive where its positive end is on top.", "in_order": [{"state": "the surface before the step", "is": "a minimum", "energy_eV": 0.0, "lengths_Å": {"Mo65–Cl66": 4.99, "Mo50–Cl66": 2.58, "Mo61–Cl66": 5.11, "Mo62–Cl66": 4.69}, "bonded_neighbours_Å": {"Mo50": "Cl66 2.58, 10 Mo at 2.64 to 3.17", "Mo61": "11 Mo at 2.70 to 3.15", "Mo62": "10 Mo at 2.64 to 3.16", "Mo65": "Mo64 2.39, Mo49 2.39, Mo52 2.76, Mo61 2.80", "Cl66": "Mo54 2.50, Mo55 2.56, Mo50 2.58"}, "bader_charges_e": {"Mo50": 0.11, "Mo61": 0.06, "Mo62": -0.08, "Mo65": -0.12, "Cl66": -0.65}, "work_function_eV": 4.29, "d_band_centres_from_the_fermi_level_eV": {"Mo50": -0.4, "Mo61": -0.34, "Mo62": -0.33, "Mo65": -0.02}, "dipole_e_Å": 0.34}, {"state": "the path's start", "is": "a minimum", "energy_eV": 0.0, "lengths_Å": {"Mo65–Cl66": 4.99, "Mo50–Cl66": 2.58, "Mo61–Cl66": 5.11, "Mo62–Cl66": 4.69}}, {"state": "saddle 1", "is": "a saddle", "energy_eV": 0.16, "lengths_Å": {"Mo65–Cl66": 5.26, "Mo50–Cl66": 2.53, "Mo61–Cl66": 5.08, "Mo62–Cl66": 4.32}, "angles_deg": {"Mo50–Cl66–Mo65": 53, "Mo61–Cl66–Mo65": 32, "Mo62–Cl66–Mo65": 63}, "imaginary_wavenumber_per_cm": 105, "bonded_neighbours_Å": {"Mo50": "Cl66 2.53, 10 Mo at 2.66 to 3.23", "Mo61": "11 Mo at 2.70 to 3.16", "Mo62": "10 Mo at 2.65 to 3.17", "Mo65": "Mo64 2.39, Mo49 2.39, Mo52 2.75, Mo61 2.82", "Cl66": "Mo55 2.51, Mo50 2.53, Mo51 2.95, Mo54 2.97"}, "bader_charges_e": {"Mo50": 0.1, "Mo61": 0.07, "Mo62": -0.07, "Mo65": -0.12, "Cl66": -0.65}, "work_function_eV": 4.27, "dipole_e_Å": 0.35, "other_bonds_since_the_reactants": "Mo51–Cl66 formed"}, {"state": "intermediate 1", "is": "a minimum", "energy_eV": 0.02, "lengths_Å": {"Mo65–Cl66": 5.58, "Mo50–Cl66": 2.58, "Mo61–Cl66": 5.14, "Mo62–Cl66": 4.04}, "other_bonds_since_the_reactants": "Mo51–Cl66 formed, and Mo54–Cl66 parted"}, {"state": "saddle 2", "is": "a saddle", "energy_eV": 0.27, "lengths_Å": {"Mo65–Cl66": 5.18, "Mo50–Cl66": 2.5, "Mo61–Cl66": 4.6, "Mo62–Cl66": 3.38}, "angles_deg": {"Mo50–Cl66–Mo65": 54, "Mo61–Cl66–Mo65": 32, "Mo62–Cl66–Mo65": 69}, "imaginary_wavenumber_per_cm": 74, "bonded_neighbours_Å": {"Mo50": "Cl66 2.50, 10 Mo at 2.67 to 3.19", "Mo61": "11 Mo at 2.70 to 3.19", "Mo62": "10 Mo at 2.61 to 3.16", "Mo65": "Mo49 2.39, Mo64 2.39, Mo52 2.78, Mo61 2.79", "Cl66": "Mo51 2.49, Mo50 2.50"}, "bader_charges_e": {"Mo50": 0.16, "Mo61": 0.06, "Mo62": -0.02, "Mo65": -0.12, "Cl66": -0.64}, "work_function_eV": 4.36, "dipole_e_Å": 0.29, "other_bonds_since_the_reactants": "Mo51–Cl66 formed, and Mo54–Cl66 and Mo55–Cl66 parted"}, {"state": "intermediate 2", "is": "a minimum", "energy_eV": 0.02, "lengths_Å": {"Mo65–Cl66": 4.93, "Mo50–Cl66": 2.52, "Mo61–Cl66": 4.02, "Mo62–Cl66": 2.56}, "bonded_neighbours_Å": {"Mo50": "Cl66 2.52, 10 Mo at 2.65 to 3.19", "Mo61": "11 Mo at 2.70 to 3.19", "Mo62": "Cl66 2.56, 10 Mo at 2.68 to 3.17", "Mo65": "Mo49 2.39, Mo64 2.39, Mo61 2.79, Mo52 2.80", "Cl66": "Mo50 2.52, Mo62 2.56, Mo51 2.57"}, "bader_charges_e": {"Mo50": 0.14, "Mo61": 0.07, "Mo62": 0.1, "Mo65": -0.13, "Cl66": -0.65}, "work_function_eV": 4.27, "dipole_e_Å": 0.34, "other_bonds_since_the_reactants": "Mo51–Cl66 formed, and Mo54–Cl66 and Mo55–Cl66 parted"}, {"state": "saddle 3", "is": "a saddle", "energy_eV": 0.27, "lengths_Å": {"Mo65–Cl66": 4.11, "Mo50–Cl66": 2.51, "Mo61–Cl66": 3.27, "Mo62–Cl66": 2.48}, "angles_deg": {"Mo50–Cl66–Mo65": 76, "Mo61–Cl66–Mo65": 44, "Mo62–Cl66–Mo65": 100}, "imaginary_wavenumber_per_cm": 70, "bonded_neighbours_Å": {"Mo50": "Cl66 2.51, 10 Mo at 2.67 to 3.18", "Mo61": "11 Mo at 2.69 to 3.18", "Mo62": "Cl66 2.48, 10 Mo at 2.66 to 3.16", "Mo65": "Mo49 2.39, Mo64 2.40, Mo52 2.70, Mo61 2.87", "Cl66": "Mo62 2.48, Mo50 2.51"}, "bader_charges_e": {"Mo50": 0.15, "Mo61": 0.11, "Mo62": 0.16, "Mo65": -0.1, "Cl66": -0.64}, "work_function_eV": 4.35, "dipole_e_Å": 0.3, "other_bonds_since_the_reactants": "Mo54–Cl66 and Mo55–Cl66 parted"}, {"state": "intermediate 3", "is": "a minimum", "energy_eV": 0.14, "lengths_Å": {"Mo65–Cl66": 3.61, "Mo50–Cl66": 2.59, "Mo61–Cl66": 2.6, "Mo62–Cl66": 2.47}, "other_bonds_since_the_reactants": "Mo54–Cl66 and Mo55–Cl66 parted"}, {"state": "saddle 4", "is": "a saddle", "energy_eV": 0.43, "lengths_Å": {"Mo65–Cl66": 2.73, "Mo50–Cl66": 3.57, "Mo61–Cl66": 2.49, "Mo62–Cl66": 2.9}, "angles_deg": {"Mo50–Cl66–Mo65": 79, "Mo61–Cl66–Mo65": 58, "Mo62–Cl66–Mo65": 113}, "imaginary_wavenumber_per_cm": 77, "bonded_neighbours_Å": {"Mo50": "10 Mo at 2.60 to 3.19", "Mo61": "Cl66 2.49, 11 Mo at 2.55 to 3.19", "Mo62": "10 Mo at 2.68 to 3.18, Cl66 2.90", "Mo65": "Mo49 2.38, Mo64 2.43, Mo61 2.55, Mo52 3.10, Cl66 2.73", "Cl66": "Mo61 2.49, Mo65 2.73, Mo62 2.90"}, "bader_charges_e": {"Mo50": -0.03, "Mo61": 0.28, "Mo62": 0.04, "Mo65": 0.1, "Cl66": -0.66}, "work_function_eV": 4.46, "dipole_e_Å": 0.23, "other_bonds_since_the_reactants": "Mo54–Cl66 and Mo55–Cl66 parted"}, {"state": "the path's end", "is": "a minimum", "energy_eV": 0.35, "lengths_Å": {"Mo65–Cl66": 2.47, "Mo50–Cl66": 4.17, "Mo61–Cl66": 2.52, "Mo62–Cl66": 3.66}, "bonded_neighbours_Å": {"Mo50": "10 Mo at 2.62 to 3.17", "Mo61": "Cl66 2.52, 11 Mo at 2.60 to 3.23", "Mo62": "10 Mo at 2.64 to 3.17", "Mo65": "Mo49 2.40, Mo64 2.40, Mo61 2.60, Mo52 3.06, Cl66 2.47", "Cl66": "Mo65 2.47, Mo61 2.52"}, "bader_charges_e": {"Mo50": -0.05, "Mo61": 0.29, "Mo62": -0.04, "Mo65": 0.21, "Cl66": -0.64}, "work_function_eV": 4.58, "dipole_e_Å": 0.16, "other_bonds_since_the_reactants": "Mo54–Cl66 and Mo55–Cl66 parted"}, {"state": "the surface after the step", "is": "a minimum", "bonded_neighbours_Å": {"Mo50": "10 Mo at 2.65 to 3.14", "Mo61": "10 Mo at 2.65 to 3.14", "Mo62": "10 Mo at 2.65 to 3.15"}, "bader_charges_e": {"Mo50": -0.07, "Mo61": -0.07, "Mo62": -0.07}, "work_function_eV": 4.74, "dipole_e_Å": 0.08}, {"state": "the leaving gas", "is": "a molecule of MoCl", "lengths_Å": {"Mo65–Cl66": 2.28}, "bonded_neighbours_Å": {"Mo65": "Cl66 2.28", "Cl66": "Mo65 2.28"}, "bader_charges_e": {"Mo65": 0.61, "Cl66": -0.61}, "moments_muB": {"molecule": 5.0, "Mo65": 4.86, "Cl66": 0.14}, "homo_lumo_gap_eV": {"r²SCAN+rVV10": 2.01}}]}, "structures": {"about": "Positions in Å of the reacting groups and the atoms that hold them, with the vacuum along +z. The minima and saddles are r²SCAN+rVV10's. The slab is periodic in its plane, so two bonded atoms may be printed a cell apart.", "the path's start": "Mo49 3.63 5.14 12.59; Mo50 2.67 7.74 12.63; Mo51 5.38 0.07 12.60; Mo52 4.51 2.59 12.70; Mo54 5.51 7.64 12.61; Mo55 4.51 10.30 12.63; Mo61 0.93 5.12 12.68; Mo62 0.02 7.69 12.60; Mo64 1.80 2.56 12.60; Mo65 2.73 3.83 14.39; Cl66 4.21 8.60 14.52", "saddle 1": "Mo49 3.63 5.14 12.60; Mo50 2.66 7.69 12.60; Mo51 5.41 0.04 12.65; Mo52 4.53 2.58 12.70; Mo54 5.47 7.66 12.61; Mo55 4.56 10.31 12.59; Mo61 0.93 5.12 12.68; Mo62 0.01 7.68 12.60; Mo64 1.80 2.55 12.60; Mo65 2.75 3.81 14.39; Cl66 3.64 9.00 14.53", "saddle 2": "Mo49 3.64 5.14 12.60; Mo50 2.76 7.71 12.64; Mo51 5.39 0.03 12.66; Mo52 4.52 2.58 12.69; Mo54 5.45 7.68 12.56; Mo55 4.56 10.28 12.57; Mo61 0.92 5.10 12.67; Mo62 -0.02 7.69 12.58; Mo64 1.81 2.55 12.60; Mo65 2.73 3.85 14.39; Cl66 2.25 9.00 14.72", "saddle 3": "Mo49 3.64 5.14 12.59; Mo50 2.76 7.69 12.65; Mo51 5.44 0.03 12.58; Mo52 4.52 2.57 12.69; Mo54 5.42 7.69 12.57; Mo55 4.55 10.28 12.58; Mo61 0.92 5.09 12.67; Mo62 -0.04 7.73 12.66; Mo64 1.81 2.55 12.60; Mo65 2.81 3.79 14.39; Cl66 1.33 7.61 14.71", "saddle 4": "Mo49 3.65 5.14 12.59; Mo50 2.73 7.73 12.57; Mo51 5.44 0.03 12.60; Mo52 4.53 2.57 12.67; Mo54 5.45 7.69 12.56; Mo55 4.54 10.28 12.59; Mo61 0.87 5.14 12.68; Mo62 -0.03 7.71 12.66; Mo64 1.83 2.59 12.63; Mo65 2.47 4.13 14.39; Cl66 0.67 6.09 14.97", "the path's end": "Mo49 3.63 5.13 12.61; Mo50 2.72 7.73 12.58; Mo51 5.45 0.02 12.60; Mo52 4.56 2.55 12.65; Mo54 5.44 7.69 12.56; Mo55 4.54 10.27 12.59; Mo61 0.88 5.15 12.77; Mo62 -0.02 7.73 12.59; Mo64 1.82 2.57 12.61; Mo65 2.52 4.00 14.42; Cl66 0.63 5.33 15.27"}, "run_times": ["search for an adatom's site with the learned potential PET-MAD and D3(BJ), 2 runs (66 atoms): 330 to 345 s each on 16 vCPUs (AMD EPYC).", "r²SCAN+rVV10 relaxation, with the learned potential PET-MAD choosing the steps, 9 runs (64 to 66 atoms): 118 to 332 s each on 16 vCPUs (AMD EPYC).", "r²SCAN+rVV10 single point, with a search for lower electronic states, 19 runs (64 to 66 atoms): 486 to 1,205 s each on 16 vCPUs (AMD EPYC, AMD EPYC 9755).", "r²SCAN+rVV10 relaxations of a molecule in the DFT code, from several shapes and spins (2 atoms): 944 s on 8 vCPUs (AMD EPYC).", "search for the step's paths with the learned potential PET-MAD and D3(BJ) (66 atoms): 354 s on 16 vCPUs (Intel Xeon).", "starts for a second search with the learned potential PET-MAD and D3(BJ) (66 atoms): 249 s on 8 vCPUs (AMD EPYC).", "searches for saddles and their ends with a learned potential, and not DFT, 6 runs (66 atoms): 4 to 48 s each on one shared H100.", "single points on a second search's paths with the learned potential PET-MAD and D3(BJ) (66 atoms): 59 s on 4 vCPUs (AMD EPYC).", "r²SCAN+rVV10 search for saddles and their ends in the DFT code, with the learned potential PET-MAD choosing the steps, 2 runs (66 atoms): 1,618 to 4,655 s each on 16 vCPUs (AMD EPYC, AMD EPYC 9755).", "r²SCAN+rVV10 relaxation of a molecule in the DFT code, with the learned potential PET-MAD choosing the steps, 2 runs (2 atoms): 44 to 46 s each on 8 vCPUs (AMD EPYC).", "r²SCAN+rVV10 single point of a molecule in the DFT code, with a search for lower electronic states, 2 runs (2 atoms): 29 to 45 s each on 8 vCPUs (AMD EPYC).", "rev-vdW-DF2 single point of a molecule in the DFT code, with a search for lower electronic states (2 atoms): 19 s on 8 vCPUs (AMD EPYC).", "RPBE single point of a molecule in the DFT code, with a search for lower electronic states (2 atoms): 11 s on 8 vCPUs (AMD EPYC).", "rev-vdW-DF2 single point, with a search for lower electronic states, 3 runs (66 atoms): 318 to 523 s each on 16 vCPUs (AMD EPYC, Intel Xeon 6975P-C).", "RPBE single point, with a search for lower electronic states, 3 runs (66 atoms): 273 to 467 s each on 16 vCPUs (AMD EPYC, Intel Xeon 6975P-C).", "rev-vdW-DF2 single points on 3 structures in the DFT code, with a search for lower electronic states (66 atoms): 1,126 s on 16 vCPUs (AMD EPYC).", "RPBE single points on 3 structures in the DFT code, with a search for lower electronic states (66 atoms): 977 s on 16 vCPUs (AMD EPYC).", "r²SCAN+rVV10 force constants by finite differences in the DFT code, 8 runs (64 to 66 atoms): 1,351 to 2,872 s each on 16 vCPUs (AMD EPYC, AMD EPYC 9755, Intel Xeon 6975P-C).", "r²SCAN+rVV10 force constants by finite differences in the DFT code (2 atoms): 64 s on 8 vCPUs (AMD EPYC).", "relaxations with a learned potential, and not DFT (66 atoms): 1 s on one shared H100.", "r²SCAN+rVV10 rough relaxation of a proposed saddle across its mode in the DFT code, with the learned potential PET-MAD choosing the steps, 4 runs (66 atoms): 99 to 162 s each on 16 vCPUs (AMD EPYC, Intel Xeon).", "r²SCAN+rVV10 rough relaxation of a proposed minimum in the DFT code, with the learned potential PET-MAD choosing the steps, 3 runs (66 atoms): 91 to 217 s each on 16 vCPUs (AMD EPYC, Intel Xeon).", "rev-vdW-DF2 single points on 5 structures in the DFT code, with a search for lower electronic states (66 atoms): 2,519 s on 16 vCPUs (AMD EPYC 9755).", "RPBE single points on 5 structures in the DFT code, with a search for lower electronic states (66 atoms): 2,523 s on 16 vCPUs (AMD EPYC 9755)."]}